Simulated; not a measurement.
{"material": "amorphous SiO₂/largely crystalline HfO₂ with an oxide layer of 50% Dy and 50% P", "family": "dipole layers between amorphous silica and largely crystalline hafnia", "design": {"dopant": "Dy", "codopant": "P", "share": 50}, "added_cations_1e14_per_cm2": {"Dy": 3.63, "P": 3.63}, "method": "Learned potentials made this structure. NEP89 quenched the two films, and PET-MAD relaxed them, and then, with every mass set to 25 u, melted the middle of the stack at 5000 K, held it at 3200 K for 4.5 ps, cooled it to 1400 K in 9 ps and then to 100 K, and relaxed it. r²SCAN in our DFT code at 500 eV (PAW, Γ point, dipole correction) then relaxed it for up to 12 steps, towards 0.12 eV/Å. Atoms tagged 0 stayed where the potentials put them, and those tagged 2 moved as one body. The undoped stacks' and crystalline oxides' values were calculated beforehand in our DFT code, with the same PAW files. A threshold shift is the vacuum step of a blank, which is the same stack with a layer of HfO₂, less this stack's. The learned potential is poor for open 4f shells, so it melted Y in place of Dy, and only the DFT relaxation tells the two apart. There Dy is trivalent, with its 4f electrons held in the core, so their levels are left out of the gap. In trials with P alone, no chain of bonds joined the silica to the hafnia in 3 of 16 cells. The shift of such a cell is that of two separate faces with the oxide between them, and not of a bonded gate stack.", "check_against_measurements": "This method missed its check: for six elements, differences between mean shifts were 0.32 V off, where 0.25 was allowed and predicting no change gives 0.44. That supports a large change's direction, and not its size. The other quantities are unchecked. Measured with Dy alone, in other stacks: about −0.25 V from a 1 nm cap, of which an unknown share reached the interface (Van Elshocht et al., Journal of Vacuum Science and Technology B 27, 209, 2009). No measured shift was compared for P.", "limits": "There is no silicon channel, gate metal or fixed charge, and the layer was put at the interface by hand. The potentials have no explicit long-range electrostatics. PET-MAD's energies favour large dipoles more than r²SCAN's do, so it probably exaggerates differences between layers. The slab's free faces can set its gap. The melt's height is fixed by an assumed volume for each oxide, which the added thickness mostly repeats.", "note": "This is one small glass. Its step scatters from glass to glass by 0.6 to 1.2 V, depending on the layer, so only the mean of many is a prediction. A state's shares are as our DFT code divides it among the atoms, and another division would give other shares.", "caution": "Some of these results are doubtful; see the notes after them.", "zero_of_the_shifts": "The blank only adds HfO₂ to HfO₂, which should shift nothing, yet its vacuum step lies 0.26 ± 0.05 V from that of the stack with no layer, for an unknown cause. So the zero of these shifts is unsure by about that much, and those from the blank were mostly more negative than the measured ones. This layer's mean shift is negative from the blank and positive from the stack with no layer, so the calculation doesn't show which way it moves a threshold.", "threshold_shift_of_all_cells_V": {"mean": -0.204, "standard_error": 0.08, "cells": 128, "mean_from_the_stack_with_no_layer": 0.061}, "r2SCAN": {"vacuum_step_hafnia_less_silica_eV": -1.05, "slab_gap_eV": 4.117, "highest_filled_state_shares": {"O": 0.94, "Si": 0.0, "Hf": 0.05, "Dy": 0.0, "P": 0.0}, "lowest_empty_state_shares": {"O": 0.39, "Si": 0.0, "Hf": 0.6, "Dy": 0.0, "P": 0.0}, "threshold_shift_V": 0.052, "largest_force_left_eV_per_angstrom": 0.046, "dopants": {"Dy": {"effective_coordination_number": 4.56, "oxygen_bond_angstrom": 2.235, "share_of_its_oxygens_on_Si": 0.53, "share_of_its_oxygens_on_Hf": 0.32}, "P": {"effective_coordination_number": 3.98, "oxygen_bond_angstrom": 1.537, "share_of_its_oxygens_on_Si": 0.0, "share_of_its_oxygens_on_Hf": 0.69}}, "Si_O_Si_bridges": 44, "oxygens_on_one_Si": 8, "O_O_bonds": 0}, "structure_from_the_learned_potentials": {"cell_angstrom": [10.5, 10.5, 30.0], "elements": "O O Si Si Si Si O Si O O O Si O O O O O O O O Si Si Si Si O O O O O O O Si O O O O O O Si O Si O O O Si Si Si Si O O Si Si Si O O O Si O O O O O O Si Si Si O O O O O O Hf O O O Hf O Hf O O Hf Hf O Hf O O O O Hf O Hf Hf O O O O O O O O O O O O O O O O Hf O O Hf Hf O Hf O O O O Hf Hf Hf O Hf Hf Hf Hf O O O O O O Hf O O O O Hf Hf O O Hf Dy P O O Dy O Dy O Dy P O O P O O O O O O O O P O O", "tags": "010000111110011101010010010000100010011011011011111011111011000100110000112111222221222122211122112221212111111212222112121212211211222112112121111111111111111111111111", "positions_angstrom": [[1.488, 1.186, 7.081], [3.534, 1.388, 10.107], [5.208, 3.607, 6.425], [2.001, 6.512, 8.646], [0.108, 1.765, 7.776], [2.524, 10.424, 6.855], [9.118, 2.715, 11.127], [6.788, 1.421, 13.208], [3.969, 3.268, 11.948], [5.0, 8.641, 12.623], [6.985, 2.893, 12.529], [10.142, 4.735, 8.075], [2.964, 9.984, 8.374], [8.51, 7.196, 9.906], [4.756, 9.572, 10.262], [4.531, 4.22, 15.756], [0.076, 7.246, 5.282], [1.293, 1.943, 14.665], [6.92, 10.474, 6.294], [5.78, 0.62, 12.18], [5.449, 0.636, 6.628], [6.545, 5.991, 6.567], [4.11, 4.889, 11.708], [3.738, 6.014, 6.29], [5.057, 3.62, 8.042], [6.714, 3.775, 10.019], [7.717, 6.801, 5.811], [5.443, 2.107, 5.948], [2.614, 6.814, 5.458], [1.752, 9.341, 5.923], [2.137, 7.168, 10.114], [5.653, 4.68, 9.105], [9.348, 0.839, 7.266], [1.266, 7.563, 7.65], [9.608, 9.402, 10.756], [9.539, 5.99, 7.255], [3.376, 6.123, 7.875], [7.175, 9.091, 11.135], [9.133, 5.862, 10.569], [9.103, 8.836, 6.396], [5.677, 9.605, 11.586], [0.156, 1.56, 9.388], [10.342, 3.314, 7.295], [8.135, 0.573, 13.343], [7.727, 3.606, 11.292], [9.23, 7.217, 6.211], [2.961, 2.135, 11.409], [1.34, 0.9, 13.472], [4.547, 5.204, 10.164], [9.239, 4.707, 9.412], [0.05, 2.01, 10.944], [4.172, 0.146, 9.253], [1.578, 6.62, 11.545], [8.183, 5.136, 11.666], [0.04, 6.16, 11.318], [1.536, 7.683, 12.767], [1.729, 8.289, 14.29], [7.96, 9.428, 8.491], [1.483, 2.792, 11.152], [0.213, 0.93, 12.226], [6.523, 4.466, 5.999], [3.907, 4.44, 5.862], [3.986, 0.092, 6.108], [8.336, 8.829, 9.974], [1.427, 7.761, 6.033], [8.323, 10.082, 7.064], [5.131, 5.436, 12.773], [2.6, 5.451, 11.973], [5.176, 6.732, 6.1], [1.083, 5.178, 8.686], [6.45, 5.825, 8.218], [5.37, 0.556, 8.247], [7.18, 1.227, 16.683], [2.624, 5.564, 20.919], [7.48, 4.244, 22.896], [7.501, 8.035, 19.219], [5.956, 9.21, 19.4], [0.282, 6.352, 18.434], [7.48, 8.025, 24.275], [0.485, 6.778, 22.694], [3.98, 4.25, 22.906], [5.73, 5.36, 23.179], [3.978, 8.028, 24.281], [10.3, 9.216, 18.543], [5.73, 0.116, 23.188], [0.48, 4.249, 22.905], [9.23, 1.479, 24.668], [7.016, 0.478, 18.752], [2.229, 1.484, 24.675], [3.98, 2.78, 24.299], [5.73, 1.481, 24.666], [0.557, 5.97, 20.315], [7.291, 6.517, 20.439], [2.727, 2.719, 20.595], [2.23, 9.176, 24.712], [2.23, 3.928, 24.718], [2.113, 8.602, 17.586], [2.427, 3.39, 16.659], [9.226, 3.924, 24.717], [0.483, 9.503, 22.896], [3.972, 1.53, 22.712], [3.842, 9.463, 20.028], [2.228, 6.733, 24.659], [5.853, 0.152, 21.038], [7.478, 1.526, 22.71], [9.165, 5.918, 21.05], [3.232, 8.008, 14.871], [5.603, 5.355, 21.023], [5.898, 7.543, 16.119], [1.566, 9.695, 19.268], [5.741, 7.957, 20.995], [3.968, 6.779, 22.695], [10.398, 7.808, 17.239], [0.482, 8.026, 24.28], [5.732, 9.172, 24.707], [2.23, 0.122, 23.193], [7.48, 9.499, 22.889], [5.372, 2.542, 20.359], [7.147, 3.126, 17.493], [3.978, 9.503, 22.896], [3.779, 7.748, 17.023], [0.48, 2.779, 24.3], [7.441, 1.489, 20.488], [9.231, 6.729, 24.647], [0.599, 2.094, 20.591], [9.23, 5.36, 23.179], [2.23, 5.366, 23.184], [3.738, 7.499, 20.692], [7.467, 8.083, 14.278], [5.733, 3.926, 24.718], [9.504, 3.929, 17.618], [9.262, 0.837, 21.022], [5.728, 6.732, 24.646], [0.482, 1.531, 22.713], [7.48, 2.777, 24.296], [4.477, 7.234, 18.814], [9.039, 1.36, 16.322], [9.229, 9.169, 24.705], [1.981, 0.346, 21.047], [4.131, 4.13, 20.271], [9.231, 0.116, 23.188], [4.986, 1.601, 16.982], [7.478, 6.772, 22.692], [3.934, 1.036, 20.588], [5.267, 7.142, 13.952], [3.995, 0.479, 17.273], [2.815, 1.155, 12.746], [0.458, 3.993, 20.17], [3.864, 2.253, 14.966], [7.168, 9.708, 16.206], [9.278, 9.474, 12.86], [3.213, 0.817, 18.552], [0.333, 2.31, 16.886], [3.516, 4.458, 16.88], [0.58, 7.791, 15.293], [6.1, 1.623, 14.679], [7.296, 8.246, 15.816], [0.69, 1.248, 18.82], [4.093, 4.321, 18.305], [1.153, 9.84, 13.934], [3.102, 0.397, 16.048], [8.335, 3.059, 19.67], [2.998, 5.902, 16.752], [1.717, 7.95, 20.357], [4.76, 9.636, 17.521], [8.167, 3.898, 18.349], [7.6, 5.25, 18.793], [8.464, 7.587, 16.544]]}, "structure_after_r2SCAN": {"cell_angstrom": [10.5, 10.5, 30.0], "elements": "O O Si Si Si Si O Si O O O Si O O O O O O O O Si Si Si Si O O O O O O O Si O O O O O O Si O Si O O O Si Si Si Si O O Si Si Si O O O Si O O O O O O Si Si Si O O O O O O Hf O O O Hf O Hf O O Hf Hf O Hf O O O O Hf O Hf Hf O O O O O O O O O O O O O O O O Hf O O Hf Hf O Hf O O O O Hf Hf Hf O Hf Hf Hf Hf O O O O O O Hf O O O O Hf Hf O O Hf Dy P O O Dy O Dy O Dy P O O P O O O O O O O O P O O", "tags": "010000111110011101010010010000100010011011011011111011111011000100110000112111222221222122211122112221212111111212222112121212211211222112112121111111111111111111111111", "positions_angstrom": [[1.488, 1.186, 7.081], [3.554, 1.422, 10.077], [5.208, 3.607, 6.425], [2.001, 6.512, 8.646], [0.108, 1.765, 7.776], [2.524, 10.424, 6.855], [9.114, 2.778, 11.092], [6.761, 1.478, 13.081], [3.901, 3.278, 12.011], [5.019, 8.762, 12.635], [6.983, 2.977, 12.498], [10.142, 4.735, 8.075], [2.964, 9.984, 8.374], [8.487, 7.205, 9.864], [4.748, 9.546, 10.232], [4.478, 4.419, 15.461], [0.076, 7.246, 5.282], [1.188, 2.079, 14.487], [6.92, 10.474, 6.294], [5.79, 0.716, 11.996], [5.449, 0.636, 6.628], [6.545, 5.991, 6.567], [4.074, 4.894, 11.682], [3.738, 6.014, 6.29], [5.057, 3.62, 8.042], [6.728, 3.813, 10.003], [7.717, 6.801, 5.811], [5.443, 2.107, 5.948], [2.614, 6.814, 5.458], [1.752, 9.341, 5.923], [2.174, 7.186, 10.084], [5.653, 4.68, 9.105], [9.348, 0.839, 7.266], [1.266, 7.563, 7.65], [9.618, 9.372, 10.747], [9.539, 5.99, 7.255], [3.376, 6.123, 7.875], [7.18, 9.112, 11.114], [9.136, 5.9, 10.543], [9.103, 8.836, 6.396], [5.688, 9.656, 11.537], [0.132, 1.56, 9.375], [10.342, 3.314, 7.295], [8.094, 0.619, 13.234], [7.739, 3.672, 11.274], [9.23, 7.217, 6.211], [2.934, 2.142, 11.368], [1.271, 0.953, 13.385], [4.482, 5.137, 10.124], [9.236, 4.728, 9.403], [0.028, 2.051, 10.911], [4.172, 0.146, 9.253], [1.58, 6.659, 11.496], [8.192, 5.196, 11.654], [0.046, 6.199, 11.276], [1.566, 7.815, 12.607], [1.694, 8.375, 14.133], [7.96, 9.428, 8.491], [1.473, 2.822, 11.096], [0.161, 0.954, 12.147], [6.523, 4.466, 5.999], [3.907, 4.44, 5.862], [3.986, 0.092, 6.108], [8.34, 8.832, 9.962], [1.427, 7.761, 6.033], [8.323, 10.082, 7.064], [5.153, 5.467, 12.661], [2.573, 5.476, 11.966], [5.176, 6.732, 6.1], [1.083, 5.178, 8.686], [6.45, 5.825, 8.218], [5.37, 0.556, 8.247], [7.093, 1.387, 16.438], [2.509, 5.744, 20.618], [7.355, 4.438, 22.582], [7.401, 8.233, 18.928], [5.868, 9.41, 19.123], [0.263, 6.465, 18.152], [7.356, 8.219, 23.961], [0.36, 6.973, 22.38], [3.855, 4.444, 22.592], [5.606, 5.555, 22.865], [3.854, 8.222, 23.967], [10.205, 9.345, 18.291], [5.606, 0.311, 22.874], [0.355, 4.443, 22.591], [9.105, 1.674, 24.354], [6.916, 0.679, 18.473], [2.104, 1.678, 24.361], [3.855, 2.974, 23.985], [5.606, 1.676, 24.351], [0.453, 6.134, 20.042], [7.169, 6.707, 20.129], [2.612, 2.906, 20.264], [2.106, 9.371, 24.398], [2.105, 4.123, 24.404], [2.005, 8.779, 17.287], [2.368, 3.585, 16.327], [9.102, 4.119, 24.403], [0.358, 9.697, 22.581], [3.848, 1.725, 22.398], [3.738, 9.656, 19.728], [2.104, 6.928, 24.345], [5.742, 0.357, 20.733], [7.354, 1.721, 22.396], [9.039, 6.099, 20.729], [3.205, 8.135, 14.687], [5.475, 5.556, 20.72], [5.872, 7.688, 15.972], [1.457, 9.876, 18.974], [5.638, 8.162, 20.71], [3.843, 6.973, 22.381], [10.369, 7.926, 16.997], [0.357, 8.221, 23.966], [5.607, 9.366, 24.393], [2.105, 0.316, 22.879], [7.355, 9.693, 22.575], [5.252, 2.74, 20.066], [7.008, 3.334, 17.141], [3.854, 9.698, 22.582], [3.699, 7.934, 16.79], [0.355, 2.974, 23.986], [7.319, 1.715, 20.188], [9.106, 6.924, 24.333], [0.478, 2.268, 20.28], [9.105, 5.554, 22.865], [2.105, 5.561, 22.87], [3.634, 7.698, 20.408], [7.446, 8.164, 14.111], [5.608, 4.12, 24.404], [9.351, 4.173, 17.294], [9.14, 1.054, 20.71], [5.604, 6.926, 24.332], [0.357, 1.726, 22.399], [7.355, 2.972, 23.982], [4.382, 7.387, 18.557], [8.94, 1.57, 16.073], [9.104, 9.364, 24.391], [1.863, 0.54, 20.736], [4.013, 4.322, 19.968], [9.107, 0.31, 22.874], [4.873, 1.806, 16.755], [7.354, 6.967, 22.378], [3.816, 1.232, 20.275], [5.246, 7.169, 13.858], [3.9, 0.662, 16.984], [2.762, 1.133, 12.666], [0.331, 4.161, 19.87], [3.804, 2.434, 14.7], [7.144, 9.845, 15.985], [9.203, 9.465, 12.835], [3.069, 0.976, 18.236], [0.22, 2.562, 16.626], [3.451, 4.647, 16.576], [0.523, 7.788, 15.051], [6.012, 1.685, 14.511], [7.259, 8.377, 15.645], [0.562, 1.433, 18.507], [4.005, 4.493, 18.004], [1.072, 9.914, 13.88], [3.064, 0.552, 15.729], [8.176, 3.272, 19.329], [2.933, 6.086, 16.46], [1.622, 8.136, 20.073], [4.678, 9.827, 17.243], [8.008, 4.113, 18.008], [7.428, 5.457, 18.463], [8.433, 7.724, 16.356]]}, "notes_on_the_results": {"known_limit": "Where our DFT code holds a lanthanide's 4f shell in the core, it uses pslibrary's PAW files with an added f projector. That projector was set by agreement with VASP, so a repeat in VASP isn't wholly independent. "}, "run_times": ["melt and quench of 2 cells with the learned potential PET-MAD, 64 runs (168 atoms): 2,572 to 6,268 s each on 4 vCPUs (AMD EPYC, Intel Xeon).", "r²SCAN relaxation in our DFT code, 128 runs (168 atoms): 143 to 1,090 s each on 16 vCPUs (AMD EPYC, Intel Xeon).", "HSE06 single point in our DFT code, 4 runs (168 atoms): 658 to 1,428 s each on 16 vCPUs (AMD EPYC, Intel Xeon)."]}